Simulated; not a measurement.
{"material": "Pm-3m TbZn(110) on R-3m PdCoO₂(01-12)", "family": "joints between two conductors", "design": {"substrate": "PdCoO2", "film": "TbZn", "fit": 1}, "method": "One abrupt interface between two stoichiometric slabs in vacuum, at 0 K, with the film strained to the substrate. Indices are on the axes of each space group's standard setting. Each crystal was relaxed beforehand in r²SCAN+rVV10 in VASP. The learned potential PET-MAD ranked its faces and endings, and with D3 chose the arrangement, and but for magnetic metals and some other magnets set the film's thinning and inner displacements and each slab's far face, which DFT holds as they are. r²SCAN+rVV10 in our DFT code (PAW, 480 eV, dipole correction) relaxed up to 6 Å on each side of the interface, and the same atoms of each slab alone, for up to three pairs of endings. The values are those of the pair with the highest work of separation less the cost of its two cuts, which is the potential's less what the bare slabs gain in DFT.", "check_against_measurements": {"summary": "The works were compared with published values for 30 pairs. The 6 pairs of solid elements, whose values rest on estimated surface energies, were 0.27 J/m² off (root mean square), but the 24 of a metal on a carbide, nitride or boride, mostly measured as liquid drops and then raised by 28% (the median by which the solid metals' calculated surface energies exceed their liquids' measured surface tensions), were 1.3 J/m² too high on average, and their differences hardly beat predicting none (1.15 against 1.26 J/m²). The work functions of 41 faces, nearly all of elements, were 0.31 eV off, and 0.11 eV too low on average. Works between other compounds, and the distance, are unchecked. About a fifth of the library was added after this comparison: most of its magnets, ordered alloys and semimetals, every crystal of over 24 atoms, and those with Pr, Nd or a noble gas.", "properties": {"work of separation": {"bar": "missed, with an error in a change of 1.18 J/m², against a bar of 0.45 and 1.44 for predicting no change", "least_change_taken_as_resolved": "1.45 J/m²"}, "contact potential": {"bar": "missed, with an error in a change of 0.41 eV, against a bar of 0.30 and 0.82 for predicting no change", "least_change_taken_as_resolved": "0.45 eV"}}}, "warnings": ["The 4f electrons of Tb are held in the core, as for a trivalent atom, by pslibrary's PAW files with an added f projector that was set by agreement with VASP.", "Nothing tests how far the two crystals would react in time, or whether this interface could be grown. Other faces, endings or oxygen contents can give very different values."], "caution": "Some of these results are doubtful; see the notes after them.", "substrate": {"formula": "PdCoO2", "space_group": "R-3m", "lattice_lengths_A": [2.817, 2.817, 17.74], "face": "(01-12)", "cells_in_the_ending": 1, "outer_planes_before_relaxing": "O, PdCo at 0.5 Å, O at 1.1 Å, O at 2.4 Å", "on_the_relaxed_bare_face": "each element's outermost atom lies at a depth of 0.0 Å for O, 0.5 Å for Co and 0.6 Å for Pd", "bare_work_function_eV": 5.07}, "film": {"formula": "TbZn", "space_group": "Pm-3m", "lattice_lengths_A": [3.546, 3.546, 3.546], "face": "(110)", "cells_in_the_ending": 1, "outer_planes_before_relaxing": "TbZn, TbZn at 2.5 Å", "on_the_relaxed_bare_face": "each element's outermost atom lies at a depth of 0.0 Å for Tb and 0.1 Å for Zn", "note": "The lattice lengths are the unstrained crystal's, and the bare levels the strained film's.", "bare_work_function_eV": 3.66}, "fit": "3 cells of TbZn(110) on 3 of PdCoO₂(01-12), with [1-11] along [01-1-1], in 51.8 Å² and 90 atoms; the film is strained by −0.1% and −2.7% in the plane and +1.2% along its normal", "values": {"work_of_separation_J_per_m2": 3.21, "shortest_distance_across_A": 2.14, "contact_potential_eV": -1.41}, "standard_errors": {}, "definitions": {"work_of_separation_J_per_m2": "The energy to part the interface into two relaxed slabs, with the film still strained.", "shortest_distance_across_A": "The shortest distance between an atom of the substrate and one of the film.", "contact_potential_eV": "The film's work function less the substrate's, on the bare faces that join."}, "search": ["the learned potential PET-MAD, with D3's dispersion, relaxed 32 placings, and has a work of separation of 3.27 J/m² for this one", "PdCoO₂ ends, before relaxing and in one cell of its face, in O, PdCo at 0.5 Å, O at 1.1 Å, O at 2.4 Å", "TbZn ends, before relaxing and in one cell of its face, in TbZn, TbZn at 2.5 Å", "the potential has no spin, and was given Y in place of Tb"], "other_endings": [], "bonding": "shortest distance across 2.14 Å (Tb–O, the film's atom first); contacts within 1.17 times their covalent radii and 0.7 Å of both atoms' shortest: Tb–O 11.6 per nm² at 2.14–2.99 Å, Zn–O 1.9 per nm² at 2.18 Å, Zn–Pd 3.9 per nm² at 2.56–2.80 Å, Zn–Co 5.8 per nm² at 2.59–2.68 Å, Tb–Co 5.8 per nm² at 2.61–2.94 Å, Tb–Pd 7.7 per nm² at 2.76–2.84 Å", "structure": {"cell_A": [[0.0, 6.133, 0.0], [-8.451, 0.0, 0.0], [0.0, 0.0, 35.84]], "symbols": "O Co Pd O O Co Pd O O Co Pd O O Co Pd O O Co Pd O O Co Pd O O Co Pd O O Co Pd O O Co Pd O O Co Pd O O Co Pd O O Co Pd O O Co Pd O O Co Pd O O Co Pd O Tb Zn Tb Zn Tb Zn Tb Zn Tb Zn Tb Zn Tb Zn Tb Zn Tb Zn Tb Zn Tb Zn Tb Zn Tb Zn Tb Zn Tb Zn", "substrate_atoms": 60, "positions_from_the_learned_potential_A": [[-4.23, 2.37, 6.71], [-5.63, 3.41, 7.25], [-4.22, 0.48, 7.28], [-4.22, 4.63, 7.69], [-5.63, 3.05, 9.05], [-4.23, 4.19, 9.56], [-5.63, 1.12, 9.59], [-5.63, 5.32, 10.09], [-4.22, 3.7, 11.39], [-5.63, 4.84, 11.92], [-4.23, 1.77, 11.92], [-4.23, 5.98, 12.45], [-5.63, 4.36, 13.75], [-4.22, 5.5, 14.28], [-5.63, 2.42, 14.23], [-5.63, 0.51, 14.8], [-4.18, 5.01, 16.14], [-5.63, 6.05, 16.68], [-4.25, 3.03, 16.63], [-4.24, 1.1, 17.26], [-1.41, 2.37, 6.71], [-2.82, 3.41, 7.25], [-1.41, 0.48, 7.28], [-1.41, 4.63, 7.69], [-2.82, 3.05, 9.05], [-1.41, 4.19, 9.56], [-2.82, 1.12, 9.59], [-2.82, 5.32, 10.09], [-1.41, 3.7, 11.39], [-2.82, 4.84, 11.92], [-1.41, 1.77, 11.92], [-1.41, 5.98, 12.45], [-2.81, 4.37, 13.75], [-1.41, 5.52, 14.29], [-2.82, 2.43, 14.25], [-2.82, 0.52, 14.78], [-1.42, 5.06, 16.15], [-2.81, 0.06, 16.69], [-1.44, 3.1, 16.58], [-1.41, 1.18, 17.32], [-7.04, 2.37, 6.71], [-8.45, 3.41, 7.25], [-7.04, 0.48, 7.28], [-7.04, 4.63, 7.69], [-8.45, 3.05, 9.05], [-7.04, 4.19, 9.56], [-8.45, 1.12, 9.59], [-8.45, 5.32, 10.09], [-7.04, 3.7, 11.39], [0.0, 4.84, 11.92], [-7.04, 1.77, 11.92], [-7.04, 5.98, 12.45], [-0.0, 4.36, 13.75], [-7.05, 5.5, 14.28], [-8.45, 2.43, 14.25], [-8.45, 0.52, 14.82], [-7.07, 4.99, 16.11], [-0.0, 6.11, 16.75], [-7.02, 3.03, 16.58], [-7.0, 1.08, 17.37], [-2.57, 4.39, 29.13], [-2.58, 1.33, 29.03], [-1.17, 0.3, 26.56], [-3.98, 5.42, 26.65], [-2.58, 4.39, 24.05], [-2.58, 1.32, 24.05], [-1.16, 0.19, 21.58], [-4.0, 5.46, 21.39], [-2.9, 4.25, 18.72], [-2.6, 1.0, 19.22], [-5.39, 0.3, 29.13], [-5.39, 3.37, 29.03], [-3.98, 2.35, 26.56], [-6.8, 1.33, 26.65], [-5.39, 0.3, 24.05], [-5.39, 3.37, 24.05], [-3.86, 2.38, 21.63], [-6.86, 1.29, 21.61], [-5.45, 1.01, 19.05], [-5.91, 4.17, 18.62], [-8.21, 2.35, 29.13], [-8.21, 5.41, 29.03], [-6.8, 4.39, 26.56], [-1.17, 3.37, 26.65], [-8.21, 2.35, 24.05], [-8.21, 5.41, 24.05], [-6.71, 4.3, 21.44], [-1.09, 3.37, 21.37], [-0.01, 2.09, 18.78], [-8.33, 5.14, 19.16]], "relaxed_positions_A": [[-4.23, 2.37, 6.71], [-5.63, 3.41, 7.25], [-4.22, 0.48, 7.28], [-4.22, 4.63, 7.69], [-5.63, 3.05, 9.05], [-4.23, 4.19, 9.56], [-5.63, 1.12, 9.59], [-5.63, 5.32, 10.09], [-4.22, 3.7, 11.39], [-5.63, 4.84, 11.92], [-4.23, 1.77, 11.92], [-4.23, 5.98, 12.44], [-5.64, 4.35, 13.74], [-4.22, 5.5, 14.27], [-5.64, 2.4, 14.21], [-5.65, 0.5, 14.78], [-4.2, 4.98, 16.1], [-5.65, 6.0, 16.67], [-4.27, 3.02, 16.58], [-4.29, 1.1, 17.17], [-1.41, 2.37, 6.71], [-2.82, 3.41, 7.25], [-1.41, 0.48, 7.28], [-1.41, 4.63, 7.69], [-2.82, 3.05, 9.05], [-1.41, 4.19, 9.56], [-2.82, 1.12, 9.59], [-2.82, 5.32, 10.09], [-1.41, 3.7, 11.39], [-2.82, 4.84, 11.92], [-1.41, 1.77, 11.92], [-1.41, 5.98, 12.45], [-2.82, 4.36, 13.74], [-1.42, 5.52, 14.3], [-2.83, 2.41, 14.22], [-2.82, 0.52, 14.77], [-1.44, 5.04, 16.16], [-2.84, 0.02, 16.78], [-1.43, 3.07, 16.57], [-1.42, 1.17, 17.34], [-7.04, 2.37, 6.71], [-8.45, 3.41, 7.25], [-7.04, 0.48, 7.28], [-7.04, 4.63, 7.69], [-8.45, 3.05, 9.05], [-7.04, 4.19, 9.56], [-8.45, 1.12, 9.59], [-8.45, 5.32, 10.09], [-7.04, 3.7, 11.39], [0.0, 4.84, 11.92], [-7.04, 1.77, 11.92], [-7.04, 5.98, 12.44], [-0.01, 4.35, 13.75], [-7.06, 5.5, 14.28], [-8.45, 2.41, 14.24], [-8.45, 0.51, 14.82], [-7.09, 4.96, 16.09], [-0.02, 6.07, 16.77], [-7.03, 3.0, 16.55], [-7.0, 1.07, 17.37], [-2.47, 4.42, 29.14], [-2.47, 1.35, 29.04], [-1.06, 0.33, 26.57], [-3.88, 5.44, 26.66], [-2.48, 4.42, 24.06], [-2.48, 1.35, 24.06], [-1.06, 0.21, 21.61], [-3.9, 5.46, 21.4], [-2.88, 4.22, 18.65], [-2.49, 0.88, 19.21], [-5.29, 0.33, 29.14], [-5.29, 3.4, 29.04], [-3.88, 2.37, 26.57], [-6.7, 1.35, 26.66], [-5.29, 0.33, 24.06], [-5.29, 3.39, 24.06], [-3.77, 2.39, 21.61], [-6.79, 1.26, 21.62], [-5.36, 0.97, 19.01], [-5.91, 4.13, 18.56], [-8.11, 2.38, 29.14], [-8.11, 5.44, 29.04], [-6.7, 4.42, 26.57], [-1.06, 3.4, 26.66], [-8.11, 2.37, 24.06], [-8.11, 5.44, 24.06], [-6.61, 4.31, 21.45], [-1.01, 3.4, 21.39], [0.03, 2.07, 18.8], [-8.31, 5.14, 19.18]], "largest_force_eV_per_A": 0.056}, "notes_on_the_results": {"known_limit": "Where our DFT code holds a lanthanide's 4f shell in the core, it uses pslibrary's PAW files with an added f projector. That projector was set by agreement with VASP, so a repeat in VASP isn't wholly independent. "}, "run_times": ["structure search with the learned potential PET-MAD and D3 (90 atoms): 177 s on 16 vCPUs (AMD EPYC).", "r²SCAN+rVV10 relaxation of a slab in our DFT code, 3 runs (30 to 90 atoms): 39 to 272 s each on 16 vCPUs (AMD EPYC, Intel Xeon).", "r²SCAN+rVV10 single point of a slab in our DFT code, 3 runs (30 to 90 atoms): 20 to 189 s each on 16 vCPUs (AMD EPYC)."]}